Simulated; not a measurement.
{"formula": "MnO", "space_group": "Fm-3m", "property": "the elastic constants, and the bulk, shear and Young's moduli", "method": {"name": "small strains, starting from the crystal as relaxed in MS2", "program": "VASP 6.6.1", "run_in": "MS2", "as_run": ["VASP strained the relaxed crystal, in MS2."], "in_general": "The cell is strained slightly along each independent direction, its atoms are relaxed, and the elastic constants are read from the stresses, in the ground state's own method and magnetic order. The moduli are Hill's means for a dense polycrystal at 0 K. They say how a perfect crystal gives at first, and nothing of when it yields or breaks. Our DFT code, VASP or ABINIT gives the forces and stresses, and our own scripts fit the constants to them. Outside our DFT code they also relax the atoms, and they correct VASP's stress for its cutoff."}, "notes": ["VASP strained the relaxed crystal, in MS2."], "values": {"bulk_modulus_in_GPa": 163, "shear_modulus_in_GPa": 55, "Young's_modulus_in_GPa": 148}, "structure": {"cell": {"a": 4.408}, "sites": [["Mn", "4a", 0, 0, 0], ["O", "4b", 0.5, 0.5, 0.5]], "relaxed_in": "MS2", "starting_structure": "a measured one from the Crystallography Open Database"}, "notes_on_the_results": {"notes": ["Elastic constants in GPa (atoms relaxed under strains of about 1%, averaged over magnetic domains): C₁₁ = 223, C₁₂ = 133, C₄₄ = 63.0.", "A polycrystal, by Hill's mean: bulk modulus 163 GPa, shear modulus 55.0 GPa, Young's modulus 148 GPa, Poisson's ratio 0.35."]}, "run_times": {"this_calculation": ["The learned potential PET-OMat, finite-difference Hessian to precondition DFT's relaxation, 5 runs (4 atoms): 1 s each on 4 vCPUs (AMD EPYC), summing to 5 s.", "VASP, MS2 relaxation in a fixed cell for the elastic constants, 5 runs (4 atoms, 500 k-points, spin-polarised, 1 step): 2.3 to 5.0 min each on 16 vCPUs, summing to 16 min.", "Together these used 4.3 vCPU-hours."]}}